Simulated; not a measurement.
{"fragment": "CH3CH(CH3)NCHCNCH(CH3)CH3", "formula": "C8H15N2", "face": "CoSi₂(110)", "about": "Part of a network of reactions for the thermal atomic layer deposition of CoSi2 on itself. The slab was cut from the crystal at rev-vdW-DF2's lattice (a = 5.349 Å), and is 7.6 Å thick, with its lowest 60% of atoms held and Co and Si outermost. In rev-vdW-DF2 its surface energy is 16% above that of the lowest face that was tried, (111), at chemical potentials midway between those of the film's equilibria with its two neighbouring solids. In rev-vdW-DF2's tests of this slab with Cl, CO and an adatom, a finer k-mesh than the energies' moved an energy of adsorption by up to 0.03 eV (1.8%), a wider cell (where the site was the same) by 0.02 eV (1.3%), and more held layers by 0.03 eV (1.8%), where the percentages are of those energies' mean size.", "method": "Plane-wave PAW DFT. rev-vdW-DF2 made the structures and vibrations, from starts that learned potentials proposed, and r²SCAN+rVV10, optB88-vdW and RPBE are single points on those structures. optB88-vdW is close kin to rev-vdW-DF2, so their agreement shows little, and RPBE has no dispersion, so it binds large fragments too weakly. A star marks what is adsorbed. Each fragment is alone in its cell on a clean face, where a film that grows is crowded and rough. Energies are electronic, with no zero-point energy unless they say so. The slab is Co40Si80, with its lowest 72 atoms held, in a cell of 1.62 nm² by 25 Å, with a dipole correction. Its k-mesh is 2×2 shifted for structures and 2×2 shifted for energies, which are extrapolated from a Gaussian smearing of 0.2 eV. Each energy had a search for lower electronic states. rev-vdW-DF2's also tested for a magnet, and the other methods have spin only where it found one. Free molecules and solids were relaxed in rev-vdW-DF2 too, in cells and meshes of their own, and each method has one cutoff for them and the slab. Atoms count as bonded within 1.22 times the sum of their covalent radii plus 0.1 Å, and hollows of different stacking aren't told apart. Wavenumbers are with the slab held still, so by the reduced mass the stretch of a bond to one of its atoms is too low, by up to about half where that atom is much the lighter.", "search": "The learned potential PET-MAD relaxed 112 starts, which were made by docking it at random sites. It then tried 96 changes to the lowest. Another learned potential relaxed 144 more starts. DFT relaxed 4 of the proposed structures.", "known_errors": ["Against 9 binding energies of H, O and small molecules on Ru, Rh and Ir, derived from measurements, the mean absolute error was 0.33 eV (29% of the mean size) in rev-vdW-DF2, 0.49 (43%) in r²SCAN+rVV10, 0.33 (29%) in optB88-vdW and 0.29 (25%) in RPBE. In rev-vdW-DF2, all of them were too strong. RPBE's error is mostly that of NH₃ and two alkanes, which it binds too weakly or not at all. In rev-vdW-DF2, 7 differences between them of over 0.2 eV (0.61 on average) were 25% off, and 100% had the right sign. So rev-vdW-DF2 missed our pass mark (0.2 eV and 25%, with differences under 50% off and 85% right in sign). Trends between faces are barely tested. No measured case had a halogen, a precursor or a large ligand, or was on Mo or a compound.", "A random 75 early fragments were searched again, about three times as hard and from another seed. In rev-vdW-DF2 that found a state over 0.1 eV lower (3% of a mean formation energy) in 6 of them, by at most 0.8 eV. The larger ones among them had had about 50 to 65 starts on PET-MAD, where later ones have 112."], "first_starts_that_became_something_else_on_PET-MAD": {"CH3CH(CH3)NCCNCH(CH3)CH3* + H*": 1}, "formation_energy_eV": {"reaction": "8 CH4(g) + 2 NH3(g) → CH3CH(CH3)NCHCNCH(CH3)CH3* + 11.5 H2(g)", "rev-vdW-DF2": 5.72, "r²SCAN+rVV10": 6.43, "optB88-vdW": 5.54, "RPBE": 9.05, "range": "3.51 eV, 53% of their mean size (0.89 eV without RPBE)", "signs": "agree"}, "in_rev-vdW-DF2": {"bonded": "N to 1 Si; C to 1 Si; C to 1 Co; N to 1 Co and 1 Si", "bonds_to_the_slab_Å": {"N11–Si(s)": [1.86], "C12–Si(s)": [1.84], "C13–Co(s)": [2.13], "N15–Si(s)": [1.88], "N15–Co(s)": [2.0]}, "own_bonds_Å": {"C1–C5": 1.53, "C5–C7": 1.53, "C5–N11": 1.48, "N11–C12": 1.36, "C12–C13": 1.42, "C13–N15": 1.42, "N15–C16": 1.5, "C16–C18": 1.53, "C16–C22": 1.52}, "bader_charge_e": -1.8, "bader_charges_e": {"C1": 0.02, "C5": 0.34, "C7": 0.03, "N11": -1.36, "C12": -0.2, "C13": 0.24, "N15": -1.31, "C16": 0.3, "C18": 0.02, "C22": 0.01}, "work_function_eV": {"clean": 5.1, "with_it": 4.15}, "d_band_centre_of_the_bonded_atoms_when_clean_eV": -1.15, "largest_move_of_a_slab_atom_Å": 0.35, "poses_and_their_eV_above_it_on_the_structures_mesh": [["N to 1 Si; C to 1 Si; C to 1 Co; N to 1 Co and 1 Si", 0.0], ["N to 2 Si (×2); C to 1 Co and 1 Si", 0.04], ["N to 1 Si; C to 1 Si; N to 1 Co", 0.14]], "structure_Å": "C1 0.00 0.00 3.48; H2 0.41 0.69 2.73; H3 0.83 -0.57 3.92; H4 -0.45 0.60 4.29; C5 -1.08 -0.91 2.88; H6 -1.96 -0.27 2.67; C7 -1.51 -2.02 3.84; H8 -2.33 -2.61 3.41; H9 -1.84 -1.59 4.80; H10 -0.67 -2.70 4.05; N11 -0.73 -1.50 1.57; C12 0.34 -2.30 1.32; C13 1.57 -2.49 2.00; H14 1.81 -2.04 2.96; N15 2.54 -3.42 1.52; C16 3.66 -3.78 2.45; H17 4.47 -4.11 1.78; C18 3.21 -4.95 3.32; H19 2.91 -5.81 2.70; H20 2.36 -4.66 3.96; H21 4.04 -5.27 3.97; C22 4.19 -2.62 3.28; H23 3.53 -2.36 4.13; H24 4.35 -1.71 2.67; H25 5.17 -2.91 3.70; Si(s) -1.85 -1.24 0.10; Si(s) 0.25 -3.15 -0.31; Co(s) 2.46 -1.98 0.13; Si(s) 2.22 -4.48 0.00"}, "run_times": ["a search for a fragment's poses with the learned potential PET-MAD (145 atoms): 1,829 s on 16 vCPUs (Intel Xeon).", "relaxations with a learned potential, and not DFT (145 atoms): 33 s on one shared H100.", "rev-vdW-DF2 relaxation of a slab, 5 runs (120 to 145 atoms): 55 to 1,154 s each on 16 vCPUs (AMD EPYC, Intel Xeon).", "rev-vdW-DF2 single point on a slab, with a search for lower electronic states, 4 runs (120 to 145 atoms): 35 to 666 s each on 16 vCPUs (AMD EPYC, Intel Xeon).", "r²SCAN+rVV10 single point on a slab, with a search for lower electronic states, 2 runs (120 to 145 atoms): 194 to 339 s each on 16 vCPUs (AMD EPYC, Intel Xeon).", "optB88-vdW single point on a slab, with a search for lower electronic states, 2 runs (120 to 145 atoms): 44 to 62 s each on 16 vCPUs (AMD EPYC, Intel Xeon).", "RPBE single point on a slab, with a search for lower electronic states, 2 runs (120 to 145 atoms): 81 to 92 s each on 16 vCPUs (Intel Xeon).", "rev-vdW-DF2 force constants of an adsorbate by finite differences in the DFT code, 5 runs (145 atoms): 750 to 1,515 s each on 16 vCPUs (AMD EPYC, Intel Xeon)."]}